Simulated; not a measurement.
{"material": "amorphous Hf₄₉Y₃₃Si₁₈ oxide", "family": "amorphous high-κ oxides", "design": {"base": "Hf", "second": "Si", "second_percent": 18, "third": "Y", "third_percent": 33, "fourth": null, "fourth_percent": 0, "nitrogen": 0}, "nominal_atomic_percent": {"Hf": 17.28, "O": 64.73, "Si": 6.35, "Y": 11.64}, "method": "One cell of this glass, which learned potentials quenched from the melt and DFT then relaxed. One cell's values scatter about the glass's. Springs kept the hot anions from pairing. So fast a quench leaves more disorder than a real glass has, and the composition may really crystallise or unmix. VASP then calculated the cells in r²SCAN+rVV10 at one k-point, without spin. A cell counts as relaxed if no force is over 0.15 eV/Å. A learned potential proposes how the ions follow a strain or a field, and directions in which it slides are pinned. That can leave one cell's modulus a fifth too high. The moduli are Voigt's averages, an upper bound. Neighbours are counted within 1.32 times the cation's usual distance to its three nearest anions, and their means are over the cations. The mean bond length averages each kind of bond's median. The formation energy is from the elements' crystals and molecules, whose runs had their own cutoff and k-meshes, with no correction. The electrons' responses are plain r²SCAN's. The spectrum is of independent electrons on a finer mesh, with the empty bands raised by HSE06's shift. Tauc's line is fitted where α is 30,000 to 200,000 per cm, and no gap is given where it ends well below the cells' lowest transitions. The index is at 633 nm, from ε∞ in a finite field, with that spectrum's dispersion.", "check_against_measurements": {"summary": "Against measurements on dense films and bulk glasses of oxides and oxynitrides, this method's mean error, and its root-mean-square error in a change, were: density 1% low and 5% (45 cases); Young's modulus 18% low and 21% (29 cases); index 1% high and 3% (34 cases); dielectric constant κ 3% low and 37% (76 cases); Tauc gap 13% low and 23% (31 cases, and 1 with no value). Over amorphous materials of all sorts, they were 1% high and 2% for 50 bond lengths, and 1% high and 13% for 53 coordination numbers. No formation energy or thermal conductivity was compared.", "properties": {"density": {"bar": "met", "least_change_taken_as_resolved": "12%"}, "Young's modulus": {"bar": "missed, with an error in a change of 21% (23% among films), against a bar of 11% and 64% for predicting no change", "least_change_taken_as_resolved": "26%"}, "refractive index": {"bar": "missed, with an error in a change of 4.1% among films, against a bar of 3.5% and 19% for predicting no change", "least_change_taken_as_resolved": "7%"}, "dielectric constant κ": {"bar": "missed, with an error in a change of 37% (45% among films), against a bar of 15% and 90% for predicting no change", "least_change_taken_as_resolved": "57%"}, "Tauc gap": {"bar": "missed, with an error in a change of 23%, against a bar of 9% and 39% for predicting no change", "least_change_taken_as_resolved": "26%"}, "mean bond length": {"bar": "missed, with an error in a change of 2.7% among films, against a bar of 2% and 22% for predicting no change", "least_change_taken_as_resolved": "4%"}, "mean coordination number": {"bar": "missed, with an error in a change of 13% (15% among films), against a bar of 10% and 69% for predicting no change", "least_change_taken_as_resolved": "17%"}}}, "atoms_in_the_cell": {"Hf": 18, "O": 66, "Si": 6, "Y": 12}, "density_g_per_cm3": 7.09, "youngs_modulus_gpa": 142.268, "mean_coordination": 6.056, "mean_bond_length_angstrom": 2.126, "formation_energy_ev_per_atom": -3.678, "static_dielectric_constant": 16.11, "refractive_index": 1.979, "tauc_gap_ev": 5.74, "bulk_modulus_gpa": 128.758, "shear_modulus_gpa": 54.059, "electronic_dielectric_constant": 3.815, "hse06_gap_between_levels_at_gamma_ev": 5.644, "failures": [], "structure_from_the_learned_potential": {"cubic_cell_side_angstrom": 10.914, "positions_angstrom": {"Hf": [[10.209, 1.03, 5.408], [7.837, 2.423, 0.087], [8.045, 9.056, 10.407], [0.775, 4.147, 7.882], [0.777, 3.034, 0.111], [4.045, 5.956, 7.395], [4.159, 2.784, 9.365], [5.966, 0.042, 1.476], [5.96, 7.213, 1.539], [3.981, 3.576, 4.502], [9.547, 4.089, 4.822], [8.318, 9.448, 3.142], [7.716, 9.21, 6.345], [2.067, 1.199, 7.069], [6.331, 5.29, 9.904], [0.1, 7.984, 1.974], [6.736, 3.467, 6.585], [4.968, 3.535, 1.61]], "O": [[9.47, 9.141, 1.131], [5.587, 2.402, 7.846], [7.226, 7.115, 10.656], [6.147, 0.053, 3.442], [5.121, 5.499, 0.728], [1.526, 8.469, 7.165], [5.026, 4.877, 6.049], [1.515, 10.891, 8.608], [5.212, 4.673, 3.277], [8.071, 9.624, 8.433], [10.373, 6.491, 0.668], [2.122, 5.536, 7.12], [9.752, 8.089, 3.462], [7.135, 8.574, 4.476], [4.122, 10.383, 1.292], [7.946, 4.479, 0.063], [10.473, 5.162, 6.366], [2.344, 4.811, 4.121], [3.916, 7.785, 6.551], [5.216, 6.979, 8.895], [5.918, 3.236, 10.439], [4.263, 4.852, 9.09], [8.506, 0.401, 2.296], [8.292, 3.891, 3.258], [7.862, 5.083, 5.6], [1.165, 4.22, 1.688], [7.392, 6.509, 2.649], [3.424, 10.44, 6.752], [9.835, 0.586, 7.435], [2.484, 2.798, 8.223], [1.855, 6.632, 2.154], [10.759, 5.492, 3.57], [0.539, 2.501, 6.487], [9.748, 8.008, 9.564], [3.289, 2.003, 5.651], [10.732, 2.587, 9.112], [9.781, 2.53, 0.749], [1.419, 4.501, 9.821], [6.973, 7.412, 6.716], [1.359, 8.508, 4.052], [10.316, 5.621, 8.887], [7.256, 0.351, 10.786], [5.918, 9.359, 9.89], [8.709, 10.636, 4.933], [8.195, 1.946, 9.018], [9.748, 8.117, 6.571], [6.886, 9.109, 1.516], [3.38, 3.407, 0.3], [4.133, 7.845, 0.268], [4.325, 0.831, 9.7], [1.324, 9.411, 1.285], [4.847, 7.549, 3.128], [3.504, 8.952, 8.91], [5.855, 2.486, 5.016], [0.198, 10.867, 3.489], [0.956, 10.742, 5.79], [1.413, 1.251, 0.465], [1.378, 7.209, 10.021], [2.945, 10.435, 3.942], [9.938, 0.099, 9.96], [3.928, 2.448, 2.905], [6.493, 2.139, 1.712], [7.137, 4.794, 8.166], [10.2, 2.382, 4.006], [6.261, 10.558, 6.572], [8.474, 2.55, 5.887]], "Si": [[1.352, 5.222, 2.929], [3.069, 8.962, 7.296], [4.762, 8.276, 9.723], [10.752, 6.758, 9.977], [1.398, 10.155, 4.3], [9.71, 1.321, 8.883]], "Y": [[2.626, 10.581, 10.513], [6.312, 6.514, 4.658], [10.489, 0.299, 1.331], [8.906, 5.269, 1.797], [6.324, 0.373, 8.643], [10.684, 9.528, 8.172], [7.625, 1.81, 3.727], [3.202, 8.754, 2.484], [8.678, 6.237, 7.398], [4.732, 0.4, 5.1], [2.812, 5.736, 0.023], [0.626, 7.076, 5.711]]}}, "structure_relaxed_by_dft": {"cubic_cell_side_angstrom": 10.883, "positions_angstrom": {"Hf": [[10.15, 0.998, 5.377], [7.78, 2.415, 0.049], [8.006, 9.069, 10.372], [0.782, 4.209, 7.853], [0.839, 3.056, 0.079], [4.119, 5.948, 7.32], [4.109, 2.774, 9.34], [5.971, 0.051, 1.494], [6.086, 7.155, 1.524], [4.02, 3.542, 4.506], [9.603, 4.031, 4.949], [8.324, 9.423, 3.148], [7.616, 9.144, 6.327], [2.009, 1.203, 7.042], [6.279, 5.281, 9.892], [0.125, 7.996, 1.989], [6.749, 3.429, 6.607], [4.94, 3.522, 1.601]], "O": [[9.459, 9.112, 1.194], [5.529, 2.398, 7.845], [7.188, 7.116, 10.539], [6.161, 0.015, 3.455], [5.092, 5.496, 0.735], [1.443, 8.434, 7.044], [5.102, 4.831, 5.992], [1.493, 10.843, 8.582], [5.282, 4.62, 3.261], [8.022, 9.628, 8.399], [10.324, 6.512, 0.703], [2.256, 5.386, 7.134], [9.838, 8.126, 3.608], [7.165, 8.468, 4.44], [4.137, 10.345, 1.302], [7.853, 4.474, 0.125], [10.465, 5.271, 6.406], [2.404, 4.686, 3.986], [3.887, 7.774, 6.523], [5.143, 6.955, 8.897], [5.851, 3.212, 10.439], [4.279, 4.815, 9.037], [8.453, 0.406, 2.272], [8.298, 3.928, 3.408], [7.922, 5.033, 5.695], [0.83, 4.189, 1.741], [7.56, 6.433, 2.543], [3.356, 10.42, 6.719], [9.883, 0.588, 7.416], [2.4, 2.737, 8.282], [1.861, 6.557, 2.095], [10.79, 5.543, 3.688], [0.48, 2.591, 6.416], [9.669, 7.99, 9.546], [3.283, 2.029, 5.69], [10.707, 2.599, 9.098], [9.712, 2.597, 0.73], [1.417, 4.567, 9.795], [6.869, 7.342, 6.707], [1.439, 8.516, 3.951], [10.232, 5.582, 8.938], [7.243, 0.349, 10.748], [5.887, 9.352, 9.84], [8.646, 10.595, 4.931], [8.161, 1.952, 8.948], [9.571, 8.172, 6.578], [6.896, 9.083, 1.492], [3.268, 3.46, 0.335], [4.121, 7.858, 0.277], [4.306, 0.836, 9.72], [1.354, 9.374, 1.254], [4.939, 7.477, 3.096], [3.449, 8.93, 8.862], [5.871, 2.449, 5.035], [0.173, 10.802, 3.425], [0.965, 10.739, 5.708], [1.404, 1.247, 0.452], [1.33, 7.256, 9.955], [2.973, 10.455, 3.871], [9.879, 0.107, 9.941], [3.985, 2.383, 2.917], [6.495, 2.146, 1.713], [7.114, 4.752, 8.183], [10.129, 2.336, 3.966], [6.183, 10.518, 6.556], [8.48, 2.497, 5.923]], "Si": [[1.336, 5.188, 2.91], [2.988, 8.926, 7.241], [4.718, 8.284, 9.689], [10.685, 6.753, 9.985], [1.431, 10.165, 4.214], [9.69, 1.334, 8.852]], "Y": [[2.61, 10.534, 10.504], [6.418, 6.368, 4.565], [10.442, 0.339, 1.314], [9.111, 4.974, 1.777], [6.264, 0.367, 8.611], [10.645, 9.483, 8.175], [7.617, 1.835, 3.721], [3.278, 8.679, 2.46], [8.615, 6.243, 7.476], [4.708, 0.402, 5.082], [2.867, 5.819, 10.792], [0.298, 7.251, 5.446]]}}, "run_times": ["melt and quench on the learned potential PET-MAD-S 1.6 (with VASP's single points, to correct its pressure), 6 runs (97 to 102 atoms): 5,655 to 8,116 s each on 4 vCPUs (AMD EPYC, Intel Xeon).", "r²SCAN+rVV10 relaxation in VASP, 6 runs (97 to 102 atoms): 188 to 2,123 s each on 16 vCPUs (AMD EPYC, Intel Xeon).", "r²SCAN response to a field in VASP, 4 runs (99 to 102 atoms): 916 to 2,079 s each on 16 vCPUs (AMD EPYC, Intel Xeon).", "r²SCAN+rVV10 force constants in VASP, 4 runs (99 to 102 atoms): 321 to 759 s each on 16 vCPUs (AMD EPYC).", "r²SCAN+rVV10 elastic constants in VASP, 6 runs (97 to 102 atoms): 712 to 1,337 s each on 16 vCPUs (AMD EPYC, Intel Xeon).", "HSE06 levels in VASP, 4 runs (99 to 102 atoms): 184 to 348 s each on 16 vCPUs (AMD EPYC, Intel Xeon).", "r²SCAN optical spectrum in VASP, 4 runs (99 to 102 atoms): 775 to 1,238 s each on 16 vCPUs (AMD EPYC)."]}